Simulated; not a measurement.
{"formula": "Hf5Ru4Al", "space_group": "P4/mmm", "property": "plasma frequency and Fermi velocity", "method": {"name": "r²SCAN", "program": "The DFT code and BoltzTraP2 26.3.1", "known_error": "In our tests on 28 metals, its plasma frequencies missed the measured ones by 13% in the median and were mostly too high, most of all in the magnets Fe and FeSn, at 1.7 and 2.6 times the measured."}, "notes": ["BoltzTraP2 interpolated the bands from 795 irreducible k-points. The sums over the Fermi surface are at 300 K, without spin–orbit coupling. The plasma frequency is Drude's, unscreened. All electrons are taken to have one mean free path λ, which isn't calculated. Correlations that make electrons heavier are left out."], "values": {"plasma_frequency_eV": 2.67, "rms_fermi_velocity_1e5_m_per_s": 3.08, "resistivity_times_mean_free_path_1e-16_ohm_m2": 23.3, "lowest_plasma_frequency_eV": 2.38, "highest_plasma_frequency_eV": 2.81, "resistivity_times_mean_free_path_along_best_axis_1e-16_ohm_m2": 22.6, "resistivity_times_mean_free_path_along_worst_axis_1e-16_ohm_m2": 24.8}, "structure": {"cell": {"a": 3.248, "c": 16.287}, "sites": [["Hf", "1a", 0, 0, 0], ["Hf", "2g", 0, 0, 0.1967], ["Hf", "2g", 0, 0, 0.3921], ["Ru", "2h", 0.5, 0.5, 0.0988], ["Ru", "2h", 0.5, 0.5, 0.2973], ["Al", "1d", 0.5, 0.5, 0.5]], "relaxed_in": "r²SCAN", "starting_structure": "a calculated one from the Alexandria database"}, "ground_state": {"method": "r²SCAN", "program": "dft", "energy_above_hull_meV_per_atom": 63, "magnetic_order": "none"}, "notes_on_the_results": {"notes": ["The plasma frequency is 2.81 eV in the ab plane and 2.38 along c, with a root mean square of 2.67. On their own k-mesh, these sums have 0.50 states per eV and atom at the Fermi level.", "The resistivity times λ is 22.6 × 10⁻¹⁶ Ω m² in the ab plane and 24.8 along c, with a harmonic mean of 23.3."]}, "run_times": {"this_property": ["r²SCAN single point with band energies (10 atoms, 288 k-points, bands at 56 k-points): 24 s on 4 vCPUs (AMD EPYC).", "r²SCAN single point with band energies, 6 runs (10 atoms, 288 k-points): from 10 s (bands at 128 k-points) to 27 s (bands at 795 k-points) on 16 vCPUs (AMD EPYC), summing to 1.9 min.", "BoltzTraP2, band interpolation and Boltzmann transport, 4 runs (10 atoms, 11 bands): from 3 s (56 irreducible k-points) to 8 s (795 irreducible k-points) on 4 vCPUs (AMD EPYC), summing to 20 s.", "Together these used 34 vCPU-minutes."]}}